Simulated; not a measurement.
{"formula": "Ge2SiS4", "space_group": "P2_1/c", "property": "electric field gradients and quadrupole couplings", "method": {"name": "r²SCAN+rVV10", "program": "dft", "known_error": "In our tests on 74 crystals, 83 quadrupole couplings of various elements lay typically 10% from the measured ones, and within 25% four times in five, though small ones can be far off."}, "notes": ["The gradients are for atoms at rest. Vzz is the tensor's principal value of largest size. A coupling is the size of eQVzz/h, for the isotope's tabulated quadrupole moment Q (Stone, IAEA, INDC(NDS)-0833, 2021). A site's number counts its element's sites in the structure's order.", "The remaining notes are on the crystal's structure and ground state.", "The gap in r²SCAN+rVV10 is typically 20 to 30% too narrow, by our tests."], "caution": "Some of these results are doubtful; see the notes after them.", "structure": {"cell": {"a": 8.015, "b": 8.38, "c": 10.923, "beta": 117.37}, "sites": [["Ge", "4e", 0.0347, 0.1679, 0.2803], ["Ge", "4e", 0.4754, 0.747, 0.9026], ["Si", "4e", 0.1997, 0.7179, 0.5298], ["S", "4e", 0.0659, 0.1902, 0.6043], ["S", "4e", 0.1939, 0.6237, 0.7101], ["S", "4e", 0.2487, 0.5411, 0.4064], ["S", "4e", 0.4319, 0.6296, 0.0857]], "relaxed_in": "r²SCAN+rVV10", "starting_structure": "a guess, made by putting other elements into another crystal's structure, and relaxing or resizing it with learned potentials"}, "values": {"sites": {"Ge1": {"Vzz_1e21_V_per_m2": -12.3, "asymmetry": 0.52, "isotope": "73Ge", "quadrupole_coupling_size_MHz": 58.4, "highest_NQR_line_MHz": 9.52}, "Ge2": {"Vzz_1e21_V_per_m2": -10.4, "asymmetry": 0.62, "isotope": "73Ge", "quadrupole_coupling_size_MHz": 49.2, "highest_NQR_line_MHz": 7.94}, "Si": {"Vzz_1e21_V_per_m2": -1.95, "asymmetry": 0.7}, "S1": {"Vzz_1e21_V_per_m2": -11.2, "asymmetry": 0.43, "Vzz_axis": "at 89° to its shortest bond (to Si)", "isotope": "33S", "quadrupole_coupling_size_MHz": 18.7, "highest_NQR_line_MHz": 9.65}, "S2": {"Vzz_1e21_V_per_m2": 6.22, "asymmetry": 0.3, "Vzz_axis": "at 16° to its shortest bond (to Si)", "isotope": "33S", "quadrupole_coupling_size_MHz": 10.4, "highest_NQR_line_MHz": 5.3}, "S3": {"Vzz_1e21_V_per_m2": 3.21, "asymmetry": 0.87, "Vzz_axis": "at 24° to its shortest bond (to Si)", "isotope": "33S", "quadrupole_coupling_size_MHz": 5.39, "highest_NQR_line_MHz": 3.01}, "S4": {"Vzz_1e21_V_per_m2": -10.5, "asymmetry": 0.46, "Vzz_axis": "at 89° to its shortest bond (to Si)", "isotope": "33S", "quadrupole_coupling_size_MHz": 17.6, "highest_NQR_line_MHz": 9.09}}}, "ground_state": {"method": "r²SCAN+rVV10", "program": "dft", "energy_above_hull_meV_per_atom": 56, "magnetic_order": "none"}, "notes_on_the_results": {"notes": ["By Löwdin's projections, S1's p orbital along the axis of Vzz holds 1.74 electrons, and the two across it 1.41 each on average; S2's p orbital along the axis of Vzz holds 1.36 electrons, and the two across it 1.56 each on average; S4's p orbital along the axis of Vzz holds 1.75 electrons, and the two across it 1.42 each on average. These counts move charge from anions to cations, so they compare only between sites with like neighbours, and to about 0.03 electron. In our tests such counts followed large changes of a gradient, but not always those of about 10%.", "Where the asymmetry is near 1, Vzz's sign and axis say little."]}, "run_times": {"this_property": ["r²SCAN+rVV10 single point with electric field gradients (28 atoms, 60 k-points): 14 s on 16 vCPUs (AMD EPYC).", "r²SCAN+rVV10 single point (28 atoms, 60 k-points): 22 s on 16 vCPUs (AMD EPYC).", "Together these used 9.6 vCPU-minutes."]}}